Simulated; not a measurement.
{"formula": "Li3MoO4", "space_group": "Pmmn", "property": "electric field gradients and quadrupole couplings", "method": {"name": "r²SCAN+U (U = 2.7 eV on Mo)", "program": "dft", "known_error": "In our tests on 74 crystals, none a known magnet or with a U, 83 quadrupole couplings lay typically 10% from the measured ones, but small ones can be far off, and in four salts with nearly degenerate d orbitals Fe's Mössbauer splittings were mostly 1.6 to 3 times too large."}, "notes": ["The gradients are for atoms at rest. Vzz is the tensor's principal value of largest size. A coupling is the size of eQVzz/h, for the isotope's tabulated quadrupole moment Q (Stone, IAEA, INDC(NDS)-0833, 2021). A site's number counts its element's sites in the structure's order.", "The gradients are those of the magnetic state, whose order, uneven filling of the orbitals or slight distortion can give a site a gradient or an asymmetry that the structure's symmetry forbids. Where it makes a site's atoms differ, the largest is given. An NQR line leaves out the hyperfine field of that order, which would split it.", "The remaining notes are on the crystal's structure and ground state.", "The gap in r²SCAN+U may be too narrow, but a U on Mo or W can also open a gap in a crystal that is really a metal.", "r²SCAN+U can choose the wrong magnetic order, or give one to a crystal that really has none.", "A U can give moments to a compound with one d electron that really has none, as it does the metal SrVO₃, and VO₂, whose ions really pair."], "caution": "Some of these results are doubtful; see the notes after them.", "structure": {"origin_choice": 2, "cell": {"a": 4.076, "b": 6.697, "c": 5.991}, "sites": [["Li", "2a", 0.25, 0.25, 0.1907], ["Li", "4e", 0.25, 0.5055, 0.655], ["Mo", "2b", 0.25, 0.75, 0.1511], ["O", "2a", 0.25, 0.25, 0.845], ["O", "2b", 0.25, 0.75, 0.8497], ["O", "4e", 0.25, 0.521, 0.327]], "relaxed_in": "r²SCAN+U (U = 2.7 eV on Mo)", "starting_structure": "a calculated one from the Open Quantum Materials Database"}, "values": {"sites": {"Li1": {"Vzz_1e21_V_per_m2": -0.109, "asymmetry": 0.68, "Vzz_axis": "along b", "isotope": "7Li", "quadrupole_coupling_size_MHz": 0.106, "highest_NQR_line_MHz": 0.057}, "Li2": {"Vzz_1e21_V_per_m2": 0.112, "asymmetry": 0.4, "Vzz_axis": "at 86° to its shortest bond (to O)", "isotope": "7Li", "quadrupole_coupling_size_MHz": 0.108, "highest_NQR_line_MHz": 0.056}, "Mo": {"Vzz_1e21_V_per_m2": 5.97, "asymmetry": 0.67, "isotope": "95Mo", "quadrupole_coupling_size_MHz": 3.18, "highest_NQR_line_MHz": 0.888}, "O1": {"Vzz_1e21_V_per_m2": 5.62, "asymmetry": 0.73, "isotope": "17O", "quadrupole_coupling_size_MHz": 3.48, "highest_NQR_line_MHz": 0.961}, "O2": {"Vzz_1e21_V_per_m2": -2.08, "asymmetry": 0.94, "isotope": "17O", "quadrupole_coupling_size_MHz": 1.29, "highest_NQR_line_MHz": 0.344}, "O3": {"Vzz_1e21_V_per_m2": 4.69, "asymmetry": 0.9, "isotope": "17O", "quadrupole_coupling_size_MHz": 2.91, "highest_NQR_line_MHz": 0.781}}}, "ground_state": {"method": "r²SCAN+U", "program": "dft", "energy_above_hull_meV_per_atom": 5, "magnetic_order": "antiferromagnetic"}, "notes_on_the_results": {"notes": ["Where the asymmetry is near 1, Vzz's sign and axis say little.", "The remaining notes are on the crystal's structure and ground state.", "Against the structure on which the magnetic orders were first compared, the lowest one's relaxation strains the crystal by up to 2.3% and shifts atoms by up to 0.06 Å.", "The electrons with a U may settle in several states, and this is the lowest that a search found in this cell."]}, "run_times": {"this_property": ["r²SCAN+U single point with electric field gradients (32 atoms, 120 k-points, spin-polarised): 14 s on 16 vCPUs (AMD EPYC)."]}}